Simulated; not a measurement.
{"formula": "Na3ThF7", "space_group": "Cm", "property": "refractive index and optical absorption", "method": {"name": "r²SCAN with spin–orbit coupling, by independent particles, with the shift that would give HSE06's gap without the coupling, and without excitons, local fields or phonons", "program": "dft", "known_error": "In our tests it missed 15 measured gaps of compounds of Tl, Pb or Bi by 0.4 eV on average, mostly too low, and eight refractive indices were 4% too high."}, "notes": ["Each transition is smeared by 0.1 eV, which limits how well an onset is placed.", "The onsets rest on HSE06's gap, which is too narrow in such halides, and leave out excitons, which lower a real edge and so take back part of that error. In our tests on five, that gap lay from 1.5 eV under the measured edge of absorption to 0.3 above it.", "The remaining notes are on the crystal's structure and ground state.", "The gap of a halide in r²SCAN is typically 25 to 35% too narrow, by our tests.", "With spin–orbit coupling a gap in r²SCAN is usually too narrow, so it needn't be nearer the real one than the gap without."], "structure": {"cell": {"a": 7.803, "b": 8.113, "c": 6.615, "beta": 125.07}, "sites": [["Na", "2a", 0, 0, 0], ["Na", "4b", 0.0295, 0.2731, 0.59], ["Th", "2a", 0.4825, 0, 0.0534], ["F", "2a", 0.1254, 0, 0.7636], ["F", "2a", 0.3569, 0, 0.2942], ["F", "2a", 0.669, 0, 0.8839], ["F", "4b", 0.1836, 0.3083, 0.3421], ["F", "4b", 0.3986, 0.2427, 0.8402]], "relaxed_in": "r²SCAN", "starting_structure": "a calculated one from the Alexandria database"}, "values": {"refractive_index_at_long_wavelengths": 1.4, "electronic_permittivity": 1.97, "refractive_index_at_589_nm": 1.41, "refractive_index_at_589_nm_by_polarisation": {"at 22° from a": 1.4, "along b": 1.41, "at 13° from c": 1.41}, "birefringence_at_long_wavelengths": 0.01, "birefringence_at_589_nm": 0.011, "abbe_number": 86, "onset_of_direct_absorption_at_1_per_μm_eV": 8.26, "onset_above_band_gap_eV": 0.47, "onset_of_direct_absorption_at_10_per_μm_eV": 9.19, "direct_absorption_at_589_nm_per_μm": 0, "efficiency_of_an_ideal_solar_cell_0.5_μm_thick_by_direct_absorption_percent": 0.0}, "ground_state": {"method": "r²SCAN", "program": "dft", "energy_above_hull_meV_per_atom": 59, "magnetic_order": "none"}, "notes_on_the_results": {"notes": ["Every transition is moved up by 1.37 eV, which without the coupling would make the least direct gap 8.13 eV, as in HSE06. The coupling narrows r²SCAN's least direct gap by 0.19 eV, to 6.57 eV, which the shift makes 7.94 eV. It narrows r²SCAN's band gap by 0.26 eV, and the same change turns the 8.05 eV in HSE06 into 7.79 eV.", "Direct absorption that is under 1 per μm, but can still matter in a thick piece, begins at the least direct gap of 7.94 eV.", "Some polarisation reaches 1 per μm at 8.15 eV, and at 8.52 eV all of them do, a spread of 0.37 eV. The first polarisation lies at 49° from c and the last along a, 75° apart.", "Up to 15 eV, the mean ε₂, smoothed by 0.1 eV, has a peak of 2.1 at 12.0 eV.", "Without the coupling, by the same functional and shift, absorption would reach 1 per μm at 8.39 eV, which is 0.34 eV above its band gap of 8.05 eV; the spread between polarisations would be 0.43 eV; the index at 589 nm would be 1.41; the Abbe number would be 85.9; a film's efficiency would be 0.0%.", "The remaining notes are on the crystal's structure and ground state.", "Another structure of this formula, one built by analogy with a form of Na₃CeF₇, in space group Cm too, with much the same sites, lies 6 meV per atom below the crystal."]}, "run_times": {"this_property": ["r²SCAN single point (11 atoms, 60 k-points): 12 s on 4 vCPUs (Intel Xeon).", "HSE06 single point with band energies (11 atoms, 32 k-points, bands at 3 k-points): 14 s on 16 vCPUs (Intel Xeon).", "r²SCAN+SOC single point with band energies (11 atoms, 60 k-points, with a search for the band edges over many further k-points): 14 s on 16 vCPUs (Intel Xeon).", "r²SCAN+SOC single point with independent-particle optics (11 atoms, 5×5×5 k-mesh, 15×15×15 k-mesh for the optics, 196 bands): 9.1 min on 16 vCPUs (Intel Xeon).", "r²SCAN single point with independent-particle optics (11 atoms, 5×5×5 k-mesh, 15×15×15 k-mesh for the optics, 98 bands): 1.8 min on 16 vCPUs (Intel Xeon).", "r²SCAN single point with independent-particle optics (11 atoms, 96 k-points, 48-point k-mesh for the optics, 98 bands, k·p interpolation between the k-points): 37 s on 4 vCPUs (AMD EPYC).", "Together these used 3.1 vCPU-hours."]}}